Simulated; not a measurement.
{"formula": "Ti6SiN4", "space_group": "Cmcm", "property": "plasma frequency and Fermi velocity", "method": {"name": "r²SCAN", "program": "The DFT code and BoltzTraP2 26.3.1", "known_error": "In our tests on 28 metals, its plasma frequencies missed the measured ones by 13% in the median and were mostly too high, most of all in the magnets Fe and FeSn, at 1.7 and 2.6 times the measured."}, "notes": ["BoltzTraP2 interpolated the bands from 2791 irreducible k-points. The sums over the Fermi surface are at 300 K, without spin–orbit coupling. The plasma frequency is Drude's, unscreened. All electrons are taken to have one mean free path λ, which isn't calculated. Correlations that make electrons heavier are left out."], "structure": {"cell": {"a": 3.082, "b": 10.076, "c": 15.72}, "sites": [["Ti", "4a", 0, 0, 0], ["Ti", "4c", 0, 0.1411, 0.25], ["Ti", "8f", 0, 0.2768, 0.5818], ["Ti", "8f", 0, 0.4596, 0.1499], ["Si", "4c", 0, 0.8338, 0.25], ["N", "8f", 0, 0.0893, 0.1212], ["N", "8f", 0, 0.3616, 0.0384]], "relaxed_in": "r²SCAN", "starting_structure": "a calculated one from the Alexandria database"}, "values": {"plasma_frequency_eV": 3.14, "rms_fermi_velocity_1e5_m_per_s": 2.83, "resistivity_times_mean_free_path_1e-16_ohm_m2": 15.2, "lowest_plasma_frequency_eV": 2.7, "highest_plasma_frequency_eV": 3.59, "resistivity_times_mean_free_path_along_best_axis_1e-16_ohm_m2": 11.5, "resistivity_times_mean_free_path_along_worst_axis_1e-16_ohm_m2": 18.4}, "ground_state": {"method": "r²SCAN", "program": "dft", "energy_above_hull_meV_per_atom": 35, "magnetic_order": "none"}, "notes_on_the_results": {"notes": ["The plasma frequency is 3.59 eV along a, 3.06 along c and 2.70 along b, with a root mean square of 3.14.", "The resistivity times λ is 11.5 × 10⁻¹⁶ Ω m² along a, 18.0 along c and 18.4 along b, with a harmonic mean of 15.2."]}, "run_times": {"this_property": ["r²SCAN single point with band energies, 11 runs (22 atoms, 216 k-points): from 17 s (bands at 172 k-points) to 69 s (bands at 1,104 k-points) on 16 vCPUs (AMD EPYC), summing to 6.9 min.", "BoltzTraP2, band interpolation and Boltzmann transport, 5 runs (22 atoms, 12 bands): from 3 s (72 irreducible k-points) to 41 s (2,791 irreducible k-points) on 4 vCPUs (Intel Xeon), summing to 58 s.", "Together these used 1.9 vCPU-hours."]}}